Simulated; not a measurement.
{"formula": "ZnAl2Se4", "space_group": "Fd-3m", "property": "phonon spectrum", "method": {"name": "harmonic phonons by finite displacements in r²SCAN", "program": "The DFT code for the forces and phonopy 4.13 for the interpolation, with our own scripts for the force constants and sums", "known_error": "In our tests of r²SCAN on insulators without moments, the highest optical frequency at Γ, without any longitudinal shift, was typically 1.3% from the measured one (91 crystals) and the entropy at 298 K 1.2% (62), with nine in ten within about 6 and 4%, but one soft polar mode was 30% too low."}, "notes": ["The force constants are from frozen waves at 3 distinct wavevectors, on a superlattice that is at least 14 Å across.", "The LO–TO splitting is from Born charges and ε∞ found by perturbation theory with r²SCAN.", "The optical frequencies at Γ are without the shift of the longitudinal modes.", "The sums over the modes are given whether or not the crystal survives to each temperature, and leave out anharmonicity and thermal expansion.", "An instability between the calculated wavevectors could be missed, as could a weak one to a uniform strain.", "The Debye temperature is that of a Debye spectrum with the same mean frequency, and can lie far from the usual one, which rests on the sound waves.", "The dispersion's lines are in the reciprocal axes of the conventional cell, and run from Γ up to the wave that doubles the primitive cell. A point with * is interpolated, which is least sure for the lowest branches, and can make a real mode imaginary. At ζ = 0 the longitudinal modes have their shift for that direction.", "The remaining notes are on the crystal's structure and ground state.", "A real form can lie above another if it is made at high pressure or temperature. DFT can also misrank two forms, as r²SCAN puts rutile above anatase, and hcp Co above bcc.", "The gap in r²SCAN is typically 20 to 30% too narrow, by our tests."], "caution": "The crystal's structure or ground state is in some doubt; see the notes after the results.", "values": {"has_imaginary_modes": false, "highest_frequency_cm-1": 387, "optical_frequencies_at_gamma_cm-1": [92, 92, 92, 95, 95, 95, 105, 105, 105, 123, 123, 123, 132, 132, 142, 142, 178, 178, 178, 206, 206, 206, 214, 214, 214, 230, 239, 239, 239, 241, 242, 242, 282, 282, 282, 369, 369, 369, 385], "highest_longitudinal_frequency_at_gamma_cm-1": 386, "frequencies_at_zone_boundary_cm-1": {"L": [54, 54, 71, 71, 88, 97, 97, 107, 120, 128, 128, 132, 132, 135, 139, 140, 150, 150, 156, 156, 173, 173, 190, 195, 204, 204, 208, 208, 231, 241, 241, 247, 252, 263, 263, 271, 271, 314, 314, 340, 352, 387], "X": [77, 77, 79, 79, 103, 103, 109, 109, 118, 118, 128, 128, 130, 130, 138, 138, 148, 148, 163, 163, 172, 172, 190, 190, 201, 201, 205, 205, 237, 237, 250, 250, 253, 253, 288, 288, 294, 294, 314, 314, 339, 339]}, "dispersion_cm-1": {"(ζ, 0, 0)": {"ζ = 0": [0, 0, 0, 92, 92, 94, 95, 95, 95, 105, 105, 105, 123, 123, 123, 132, 132, 142, 142, 178, 178, 178, 206, 206, 212, 214, 214, 214, 230, 239, 239, 239, 241, 242, 242, 282, 282, 338, 369, 369, 385, 386], "ζ = 1/2*": [49, 49, 72, 87, 87, 100, 100, 101, 102, 104, 114, 114, 122, 134, 140, 140, 142, 146, 155, 173, 173, 173, 197, 203, 205, 205, 209, 209, 239, 240, 242, 243, 243, 244, 249, 286, 286, 335, 347, 347, 358, 365], "ζ = 1": [77, 77, 79, 79, 103, 103, 109, 109, 118, 118, 128, 128, 130, 130, 138, 138, 148, 148, 163, 163, 172, 172, 190, 190, 201, 201, 205, 205, 237, 237, 250, 250, 253, 253, 288, 288, 294, 294, 314, 314, 339, 339]}, "(ζ, ζ, 0)": {"ζ = 0": [0, 0, 0, 92, 92, 94, 95, 95, 95, 105, 105, 105, 123, 123, 123, 132, 132, 142, 142, 178, 178, 178, 206, 206, 212, 214, 214, 214, 230, 239, 239, 239, 241, 242, 242, 282, 282, 338, 369, 369, 385, 386], "ζ = 1/2*": [46, 70, 79, 89, 91, 99, 99, 104, 104, 111, 112, 133, 135, 139, 142, 143, 150, 153, 155, 162, 166, 173, 193, 194, 203, 205, 206, 208, 233, 240, 241, 247, 250, 252, 261, 269, 290, 314, 330, 338, 352, 367], "ζ = 1": [77, 77, 79, 79, 103, 103, 109, 109, 118, 118, 128, 128, 130, 130, 138, 138, 148, 148, 163, 163, 172, 172, 190, 190, 201, 201, 205, 205, 237, 237, 250, 250, 253, 253, 288, 288, 294, 294, 314, 314, 339, 339]}, "(ζ, ζ, ζ)": {"ζ = 0": [0, 0, 0, 92, 92, 94, 95, 95, 95, 105, 105, 105, 123, 123, 123, 132, 132, 142, 142, 178, 178, 178, 206, 206, 212, 214, 214, 214, 230, 239, 239, 239, 241, 242, 242, 282, 282, 338, 369, 369, 385, 386], "ζ = 1/4*": [33, 33, 75, 85, 85, 91, 96, 96, 102, 114, 115, 115, 129, 129, 132, 140, 140, 150, 150, 170, 175, 175, 198, 203, 205, 205, 211, 211, 235, 241, 241, 241, 245, 245, 248, 280, 280, 339, 346, 346, 369, 387], "ζ = 1/2": [54, 54, 71, 71, 88, 97, 97, 107, 120, 128, 128, 132, 132, 135, 139, 140, 150, 150, 156, 156, 173, 173, 190, 195, 204, 204, 208, 208, 231, 241, 241, 247, 252, 263, 263, 271, 271, 314, 314, 340, 352, 387]}}, "density_of_states": {"bin_width_cm-1": 20, "percent_of_modes": [0, 1, 2, 4, 10, 9, 10, 12, 7, 4, 10, 4, 11, 3, 4, 2, 4, 3, 2, 0]}, "mean_frequency_cm-1": 187, "mean_frequency_by_element_cm-1": {"Zn": 142, "Al": 262, "Se": 160}, "debye_temperature_of_the_mean_frequency_K": 358, "widest_gap_cm-1": 16, "branch_groups": [{"branches": 22, "range_cm-1": [0, 178], "kinetic_energy_percent": {"Se": 73, "Zn": 18}}, {"branches": 6, "range_cm-1": [188, 214], "kinetic_energy_percent": {"Se": 70, "Zn": 26}}, {"branches": 14, "range_cm-1": [230, 387], "kinetic_energy_percent": {"Al": 70, "Se": 27}}], "zero_point_energy_meV_per_atom": 34.7, "vibrational_free_energy_meV_per_atom": {"50 K": 34, "100 K": 31, "200 K": 14, "298 K": -13, "600 K": -140, "1000 K": -366}, "vibrational_entropy_J_per_K_mol_atoms": {"50 K": 2.7, "100 K": 9.7, "200 K": 22.3, "298 K": 31.2, "600 K": 47.9, "1000 K": 60.5}, "isochoric_heat_capacity_J_per_K_mol_atoms": {"50 K": 6.1, "100 K": 14.5, "200 K": 21.1, "298 K": 23.1, "600 K": 24.5, "1000 K": 24.8}, "isochoric_specific_heat_at_298_K_J_per_g_K": 0.371, "mean_on_site_force_constant_N_per_m": {"Zn": 91, "Al": 120, "Se": 136}, "rms_displacement_along_one_axis_at_298_K_Å": {"Zn": 0.099, "Al": 0.095, "Se": 0.083}, "rms_displacement_along_one_axis_at_0_K_Å": {"Zn": 0.047, "Al": 0.054, "Se": 0.04}}, "structure": {"origin_choice": 2, "cell": {"a": 10.592}, "sites": [["Zn", "8a", 0.125, 0.125, 0.125], ["Al", "16d", 0.5, 0.5, 0.5], ["Se", "32e", 0.259, 0.259, 0.259]], "relaxed_in": "r²SCAN", "starting_structure": "a calculated one from the Materials Project"}, "ground_state": {"method": "r²SCAN", "program": "dft", "energy_above_hull_meV_per_atom": 42, "magnetic_order": "none"}, "notes_on_the_results": {"notes": ["The zone's boundary is listed only where a wave doubles the cell. The softest mode there has 73% of its kinetic energy on Se, 15% on Al and 12% on Zn, and moves the atoms mostly across the wavevector.", "The remaining notes are on the crystal's structure and ground state.", "The crystal lies 42 meV per atom above another structure of this formula, a measured one (COD 1537366) in space group I-4."]}, "run_times": {"this_property": ["r²SCAN single point (14 atoms, 128 k-points): 14 s on 4 vCPUs (AMD EPYC).", "r²SCAN single point, 14 runs: from 17 s (14 atoms, 128 k-points) to 54 s (28 atoms, 64 k-points) on 16 vCPUs (AMD EPYC), summing to 8.7 min.", "r²SCAN DFPT permittivity and Born charges with their ground state (14 atoms, 4×4×4 k-mesh, further k-points of its own for the field's response): 13 s on 16 vCPUs (AMD EPYC).", "phonopy, phonon spectrum and thermal properties from given force constants (14 atoms): 4 s on 4 vCPUs (Intel Xeon).", "phonopy, phonon density of states from given force constants (14 atoms): 2 s on 4 vCPUs (Intel Xeon).", "phonopy, phonon dispersion from given force constants (14 atoms): 2 s on 4 vCPUs (Intel Xeon).", "Together these used 2.4 vCPU-hours."]}}